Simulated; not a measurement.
{"formula": "ScPt2In", "space_group": "Fm-3m", "property": "relaxed structure and formation energy", "method": {"name": "r²SCAN", "program": "our DFT code", "known_error": "On alloys and other crystals with few anions or none in our tests, it missed measured formation enthalpies by 0.05 eV per atom and volumes by 1.5% on average."}, "notes": ["A learned potential took the relaxation's first steps, and DFT finished it. No distortion of lower symmetry was looked for, except any that an order of spins or orbitals brings, so the crystal may be unstable against one.", "The values with spin–orbit coupling rest on a further run, with no atom moved. All the others leave it out. In our tests on six compounds, our DFT code and VASP differed by 0.01 eV per atom on average in the coupling's effect on the formation energy.", "The hull is built from a list of measured and predicted phases of these elements, in the same method. Most of those were relaxed by a learned potential and then loosely by DFT, which in a few left the potential's cell as it was.", "In our tests the cohesive energies of 22 transition metals missed by 0.4 eV per atom on average, and a compound carries its elements' errors in proportion.", "The states at the Fermi level are averaged over about 0.1 eV.", "The formation energy is relative to hcp Sc (ferromagnetic in r²SCAN, unlike the real metal; the moments lower it by about 40 meV per atom), fcc Pt and tetragonal In.", "A real form can lie above another if it is made at high pressure or temperature. DFT can also misrank two forms, as r²SCAN puts rutile above anatase, and hcp Co above bcc."], "values": {"formation_energy_eV_per_atom": -1.011, "energy_above_hull_meV_per_atom": 12, "cohesive_energy_eV_per_atom": 5.46, "band_gap_eV": 0.0, "states_at_fermi_level_per_eV_per_atom": 0.43, "unenhanced_sommerfeld_coefficient_mJ_per_K2_per_mol_of_atoms": 1.01, "density_g_per_cm3": 13.01, "volume_Å3_per_atom": 17.54, "magnetic_order": "none", "formation_energy_with_spin_orbit_eV_per_atom": -0.972, "band_gap_with_spin_orbit_eV": 0.0, "states_at_fermi_level_with_spin_orbit_per_eV_per_atom": 0.43, "dimensions_of_bonding": 3, "is_polar": false, "nearest_neighbours_Å": {"Pt–In": 2.84, "Sc–Pt": 2.84}, "neighbours": {"Sc": "8 Pt at 2.84 Å and 6 In at 3.27 Å", "Pt": "4 Sc at 2.84 Å, 4 In at 2.84 Å and 6 Pt at 3.27 Å", "In": "8 Pt at 2.84 Å and 6 Sc at 3.27 Å"}, "lowest_mixture_of_other_formulas": [{"formula": "Sc2Pt3In", "space_group": "P-3m1", "share_of_atoms": 0.5, "formation_energy_eV_per_atom": -1.127, "structure_is_from": "our own calculations"}, {"formula": "PtIn2", "space_group": "Fm-3m", "share_of_atoms": 0.25, "formation_energy_eV_per_atom": -0.608, "structure_is_from": "the Materials Project"}, {"formula": "ScPt2", "space_group": "I4_1/amd", "share_of_atoms": 0.25, "formation_energy_eV_per_atom": -1.218, "structure_is_from": "Alexandria"}], "energy_above_that_mixture_meV_per_atom": 9}, "structure": {"cell": {"a": 6.547}, "sites": [["Sc", "4a", 0, 0, 0], ["Pt", "8c", 0.25, 0.25, 0.25], ["In", "4b", 0.5, 0.5, 0.5]], "relaxed_in": "r²SCAN", "before_relaxation": {"source": "a calculated one from the Materials Project", "space_group": "Fm-3m", "cell": {"a": 6.558}, "sites": [["Sc", "4a", 0, 0, 0], ["Pt", "8c", 0.25, 0.25, 0.25], ["In", "4b", 0.5, 0.5, 0.5]]}}, "notes_on_the_results": {"notes": ["The crystal lies 12 meV per atom above another structure of this formula, one from our own calculations in space group Pmma. That structure has a formation energy of −1.022 eV per atom and 17.3 Å³ per atom, and is listed with 16 atoms in its primitive cell. On its own mesh of k-points, that structure's gap is zero in r²SCAN.", "The relaxed crystal is itself among the listed phases, one from the Materials Project, and the Materials Project or the COD lists a sample in its space group.", "No lower state came from starting with parallel spins."]}, "run_times": {"relaxation_and_ground_state": ["Our DFT code, r²SCAN single point, 4 runs (4 atoms): from 2 s (432 k-points, light settings) to 8 s (432 k-points, spin-polarised, light settings) on 4 vCPUs, summing to 19 s.", "Our DFT code, r²SCAN relaxation, 2 runs (4 atoms, 4 steps): 11 s (8×8×8 k-mesh) and 49 s (14×14×14 k-mesh) on 4 vCPUs.", "Our DFT code, r²SCAN single point with band energies (4 atoms, 9×9×9 k-mesh, bands at 108 k-points): 6 s on 4 vCPUs (Intel Xeon).", "Our DFT code, r²SCAN single point with density of states (4 atoms, 2,000 k-points): 8 s on 4 vCPUs (Intel Xeon).", "Our DFT code, r²SCAN+SOC single point with density of states (4 atoms, 2,000 k-points): 9 s on 16 vCPUs (AMD EPYC).", "Together these used 8.6 vCPU-minutes."]}}